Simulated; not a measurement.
{"formula": "ZrTiAuIn", "space_group": "P4mm", "property": "plasma frequency and Fermi velocity", "method": {"name": "r²SCAN", "program": "The DFT code and BoltzTraP2 26.3.1", "known_error": "In our tests on 28 metals, its plasma frequencies missed the measured ones by 13% in the median and were mostly too high, most of all in the magnets Fe and FeSn, at 1.7 and 2.6 times the measured."}, "notes": ["BoltzTraP2 interpolated the bands from 243 irreducible k-points. The sums over the Fermi surface are at 300 K, without spin–orbit coupling. The plasma frequency is Drude's, unscreened. All electrons are taken to have one mean free path λ, which isn't calculated. Correlations that make electrons heavier are left out.", "These are the figures of the magnetic order that is given, and can change much with that order.", "The remaining notes are on the crystal's structure and ground state.", "r²SCAN can give a metal moments that are too large, or that the real one lacks, and can choose the wrong order."], "caution": "The crystal's structure or ground state is in some doubt; see the notes after the results.", "structure": {"cell": {"a": 3.051, "c": 8.322}, "sites": [["Zr", "1a", 0, 0, 0], ["Ti", "1a", 0, 0, 0.4694], ["Au", "1b", 0.5, 0.5, 0.2496], ["In", "1b", 0.5, 0.5, 0.7245]], "relaxed_in": "r²SCAN", "starting_structure": "a calculated one from the Alexandria database"}, "values": {"plasma_frequency_eV": 4.35, "rms_fermi_velocity_1e5_m_per_s": 4.4, "resistivity_times_mean_free_path_1e-16_ohm_m2": 12.1, "lowest_plasma_frequency_eV": 3.21, "highest_plasma_frequency_eV": 4.82, "resistivity_times_mean_free_path_along_best_axis_1e-16_ohm_m2": 9.88, "resistivity_times_mean_free_path_along_worst_axis_1e-16_ohm_m2": 22.4, "spin_polarisation_of_current_percent": 3}, "ground_state": {"method": "r²SCAN", "program": "dft", "energy_above_hull_meV_per_atom": 99, "magnetic_order": "ferromagnetic", "kind_of_order_is_decided_in_this_method": false}, "notes_on_the_results": {"notes": ["The plasma frequency is 4.82 eV in the ab plane and 3.21 along c, with a root mean square of 4.35.", "The resistivity times λ is 9.88 × 10⁻¹⁶ Ω m² in the ab plane and 22.4 along c, with a harmonic mean of 12.1.", "The mean plasma frequency is 3.12 eV for the majority spin and 3.04 eV for the minority spin, which add in squares. In these sums the two spins have 0.49 and 0.24 states per eV and atom, with root-mean-square velocities of 3.84 and 5.36 × 10⁵ m/s. With one relaxation time, the current's spin polarisation is 3%, in favour of the majority spin.", "The remaining notes are on the crystal's structure and ground state.", "The magnetic order is undecided, since the lowest states are too close to rank with confidence."]}, "run_times": {"this_property": ["r²SCAN single point with band energies, 3 runs (4 atoms, 3,072 k-points, spin-polarised): from 13 s (bands at 243 k-points) to 27 s (bands at 105 k-points) on 16 vCPUs, summing to 55 s.", "BoltzTraP2, band interpolation and Boltzmann transport, 2 runs (4 atoms, 8 bands): 9 s (105 irreducible k-points) and 11 s (243 irreducible k-points) on 4 vCPUs (AMD EPYC).", "Together these used 16 vCPU-minutes."]}}